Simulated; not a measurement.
{"formula": "K2PdTeSe", "space_group": "Imm2", "property": "electric field gradients and quadrupole couplings", "method": {"name": "r²SCAN+rVV10", "program": "dft", "known_error": "In our tests on 74 crystals, 83 quadrupole couplings of various elements lay typically 10% from the measured ones, and within 25% four times in five, though small ones can be far off."}, "notes": ["The gradients are for atoms at rest. Vzz is the tensor's principal value of largest size. A coupling is the size of eQVzz/h, for the isotope's tabulated quadrupole moment Q (Stone, IAEA, INDC(NDS)-0833, 2021).", "Spin–orbit coupling is left out, which can move the gradients at and beside Te. In our tests it moved some heavy elements' by next to nothing, and Bi's in Bi₂Se₃ by over half.", "The remaining notes are on the crystal's structure and ground state.", "Without spin–orbit coupling, a narrow gap in r²SCAN+rVV10 of a compound of Sb, Te, Hg or Tl can be too wide as well as too narrow.", "With spin–orbit coupling a gap in r²SCAN+rVV10 is usually too narrow, so it needn't be nearer the real one than the gap without."], "values": {"sites": {"K": {"Vzz_1e21_V_per_m2": 1.25, "asymmetry": 0.44, "Vzz_axis": "along a", "isotope": "39K", "quadrupole_coupling_size_MHz": 1.82, "highest_NQR_line_MHz": 0.939}, "Pd": {"Vzz_1e21_V_per_m2": null}, "Te": {"Vzz_1e21_V_per_m2": -32.9, "asymmetry": 0.18}, "Se": {"Vzz_1e21_V_per_m2": -18.7, "asymmetry": 0.0}}}, "structure": {"cell": {"a": 3.868, "b": 9.914, "c": 7.62}, "sites": [["K", "4d", 0, 0.1971, 0], ["Pd", "2a", 0, 0, 0.4733], ["Te", "2b", 0, 0.5, 0.2066], ["Se", "2b", 0, 0.5, 0.7603]], "relaxed_in": "r²SCAN+rVV10", "starting_structure": "a calculated one from the Open Quantum Materials Database"}, "ground_state": {"method": "r²SCAN+rVV10", "program": "dft", "energy_above_hull_meV_per_atom": 14, "magnetic_order": "none"}, "notes_on_the_results": {"notes": ["In 10²¹ V/m², Vzz comes out as −3.24 (asymmetry 0.62) at Pd. That isn't given as a value, since it's what is left of large parts that cancel, on which our codes have disagreed."]}, "run_times": {"this_property": ["r²SCAN+rVV10 single point with electric field gradients (5 atoms, 288 k-points): 10 s on 4 vCPUs (Intel Xeon)."]}}